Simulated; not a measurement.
{"formula": "BaSrCd2O2S2", "space_group": "P3m1", "property": "electric field gradients and quadrupole couplings", "method": {"name": "r²SCAN", "program": "dft", "known_error": "In our tests on 74 crystals, 83 quadrupole couplings of various elements lay typically 10% from the measured ones, and within 25% four times in five, though small ones can be far off."}, "notes": ["The gradients are for atoms at rest. Vzz is the tensor's principal value of largest size. A coupling is the size of eQVzz/h, for the isotope's tabulated quadrupole moment Q (Stone, IAEA, INDC(NDS)-0833, 2021). A site's number counts its element's sites in the structure's order.", "The remaining notes are on the crystal's structure and ground state.", "The gap of an oxide of Zn, Cd, In or tetravalent Sn in r²SCAN is often half the real one."], "structure": {"cell": {"a": 4.124, "c": 12.358}, "sites": [["Ba", "1a", 0, 0, 0], ["Sr", "1b", "1/3", "2/3", 0.5002], ["Cd", "1c", "2/3", "1/3", 0.2751], ["Cd", "1c", "2/3", "1/3", 0.7587], ["O", "1c", "2/3", "1/3", 0.4468], ["O", "1c", "2/3", "1/3", 0.9306], ["S", "1a", 0, 0, 0.6787], ["S", "1b", "1/3", "2/3", 0.1953]], "relaxed_in": "r²SCAN", "starting_structure": "a calculated one from the Open Quantum Materials Database"}, "values": {"sites": {"Ba": {"Vzz_1e21_V_per_m2": 12.2, "asymmetry": 0.0, "isotope": "137Ba", "quadrupole_coupling_size_MHz": 69.5, "highest_NQR_line_MHz": 34.8}, "Sr": {"Vzz_1e21_V_per_m2": 10.8, "asymmetry": 0.0, "isotope": "87Sr", "quadrupole_coupling_size_MHz": 79.9, "highest_NQR_line_MHz": 13.3}, "Cd1": {"Vzz_1e21_V_per_m2": -9.83, "asymmetry": 0.0}, "Cd2": {"Vzz_1e21_V_per_m2": -9.06, "asymmetry": 0.0}, "O1": {"Vzz_1e21_V_per_m2": 6.38, "asymmetry": 0.0, "Vzz_axis": "along c (towards a neighbouring Cd)", "isotope": "17O", "quadrupole_coupling_size_MHz": 3.95, "highest_NQR_line_MHz": 1.19}, "O2": {"Vzz_1e21_V_per_m2": 6.77, "asymmetry": 0.0, "Vzz_axis": "along c (towards a neighbouring Cd)", "isotope": "17O", "quadrupole_coupling_size_MHz": 4.19, "highest_NQR_line_MHz": 1.26}, "S1": {"Vzz_1e21_V_per_m2": -4.25, "asymmetry": 0.0, "isotope": "33S", "quadrupole_coupling_size_MHz": 7.13, "highest_NQR_line_MHz": 3.57}, "S2": {"Vzz_1e21_V_per_m2": -4.0, "asymmetry": 0.0, "isotope": "33S", "quadrupole_coupling_size_MHz": 6.71, "highest_NQR_line_MHz": 3.35}}}, "ground_state": {"method": "r²SCAN", "program": "dft", "energy_above_hull_meV_per_atom": 7, "magnetic_order": "none"}, "notes_on_the_results": {"notes": ["By Löwdin's projections, O1's p orbital along the axis of Vzz holds 1.63 electrons, and the two across it 1.74 each on average; O2's p orbital along the axis of Vzz holds 1.63 electrons, and the two across it 1.73 each on average. These counts move charge from anions to cations, so they compare only between sites with like neighbours, and to about 0.03 electron. In our tests an imbalance of under 0.2 electron followed the gradient poorly."]}, "run_times": {"this_property": ["r²SCAN single point with electric field gradients (8 atoms, 225 k-points): 7 s on 4 vCPUs (AMD EPYC).", "r²SCAN single point (8 atoms, 225 k-points): 10 s on 4 vCPUs (AMD EPYC).", "Together these used 68 vCPU-seconds."]}}